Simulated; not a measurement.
{"formula": "K2Yb2BiAs", "space_group": "P4mm", "property": "a calculation that gave no result", "of": {"calculation": "an absorption spectrum with spin–orbit coupling", "settings": {"gap": "HSE06", "wavelength": 589, "thickness": 500}}, "method": {"name": "an absorption spectrum with spin–orbit coupling, for the crystal as relaxed in r²SCAN+rVV10", "program": "dft"}, "notes": ["The remaining notes are on the crystal's structure and ground state.", "r²SCAN binds trivalent Yb too weakly, by about 0.6 eV for each Yb atom beyond its usual error, and divalent YbCl₂ by 0.4, in our tests against measurement. It also puts Yb's filled 4f levels too high, which narrows the gap of a compound of divalent Yb or closes it.", "The ground state's two gaps alone don't show whether spin–orbit coupling has inverted the bands.", "Without spin–orbit coupling, the gap in r²SCAN+rVV10 of a compound of Pb, Bi or Po can be far wider than the real one, as it is in PbTe and Bi₂Te₃.", "With spin–orbit coupling a gap in r²SCAN+rVV10 is usually too narrow, unless the bands are inverted, so it needn't be nearer the real one than the gap without."], "structure": {"cell": {"a": 5.116, "c": 8.145}, "sites": [["K", "1a", 0, 0, 0], ["K", "1b", 0.5, 0.5, 0.2581], ["Yb", "2c", 0.5, 0, 0.6512], ["Bi", "1a", 0, 0, 0.4226], ["As", "1b", 0.5, 0.5, 0.8266]], "relaxed_in": "r²SCAN+rVV10", "starting_structure": "a calculated one from the Open Quantum Materials Database"}, "ground_state": {"method": "r²SCAN+rVV10", "program": "dft", "energy_above_hull_meV_per_atom": 93, "magnetic_order": "none"}, "notes_on_the_results": {"notes": ["With spin–orbit coupling r²SCAN's bands have no gap, against 0.12 eV without it, and a metal's spectrum with the coupling hasn't been set up here."]}, "run_times": {"this_calculation": ["r²SCAN single point, 2 runs (6 atoms): 12 s (75 k-points) and 20 s (192 k-points) on 4 vCPUs (Intel Xeon).", "r²SCAN single point with band energies, 2 runs (6 atoms, 100 k-points): 16 s (bands at 13 k-points) and 29 s (bands at 65 k-points) on 4 vCPUs (Intel Xeon).", "r²SCAN+SOC single point with band energies (6 atoms, 64 k-points, with a search for the band edges over many further k-points): 19 s on 16 vCPUs (Intel Xeon).", "Together these used 10 vCPU-minutes."]}}